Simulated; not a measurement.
{"film": "amorphous In–Ga–Mg oxide (In:Ga:Mg = 1:1:1)", "defect": "one H in an oxygen vacancy", "series": "Single H atoms in oxygen vacancies in amorphous In–Ga–Mg oxide (In:Ga:Mg = 1:1:1), from site to site", "method": "Plane-wave PAW DFT in our DFT code, at the one k-point (¼, ¼, ¼) and at the film's own fixed lattice. r²SCAN found the structures, with the middle of a smooth cutoff at 330 eV in the searches and then at 540 eV. HSE06, DD-PBE0 and HISS are single points at those structures, at 510 eV. DD-PBE0 has 1/ε∞ = 0.3 of exact exchange, by the film's calculated ε∞, and HISS is a double range-separated hybrid. An even number of electrons was relaxed without spin, and then tested for a lower magnetic state in r²SCAN, but in the hybrids only at saddles with a narrow gap. \"HSE06, relaxed\" is no single point, but has each structure converged again in HSE06. At each charge DFT relaxed starting structures about the site, and for a full shell that stayed there a learned potential proposed more. The lowest form at the site was taken, which needn't be the lowest in the cell. Where hops were searched, it then settled, step by step, into any lower minimum that it reaches with its electrons kept, either over less than 0.2 eV or, if that minimum is no hop away, by a way no higher than its lowest hop. Values are for the settled form unless they say otherwise. Only forms with the H on metal were searched, and a hydroxyl beside trapped electrons may lie lower, as one did by 1.1 eV in r²SCAN in a cell of amorphous SnO₂. Further electrons count as the defect's if a metal within 4.2 Å of the H has a good share of them, so their trap may be a new bond beside it. Some starts at −1 moved metals, an O or the H by 1 to 3 Å to make room for one, and how fast such a form arises is unknown. The learned potential followed up only the first round of those starts, and only where that gave a new or lower form. A formation energy has the Fermi level at the conduction edge, counts O from ½O₂ and H from ½H₂ at rest, and has Kumagai and Oba's correction for a charge's images. A level (q/q′) is the Fermi level at which those charges tie. Levels are counted from the same method's conduction edge in the perfect cell, with its atoms at rest, so a negative one is in the gap and a positive one in the band. That edge is at Γ, from a 2×2×2 mesh. Electrons that spread over more than a quarter of the atoms are the band's, and give no value. Atoms' shares and charges, lengths and harmonic wavenumbers are r²SCAN's. A free energy adds the ideal gas and three modes for each atom that comes or goes, and no other change in the film's vibrations or edges. To see whether the glass itself had relaxed, each full shell's form was undone, with any missing O put back in the best of up to 25 holes. A form one hop away wasn't, and may include such a gain. It's the end of one of the lowest few hops, and others may end lower. A metal counts as bonded to O and to H within 2.65 and 2.45 Å for In, 2.35 and 2.2 Å for Ga and 2.65 and 2.45 Å for Mg. A bond to O is broken or made if it passes that by 0.15 Å on both sides. Coordinates are in Å from the O, the vacant site, the H or the middle of two H.", "film's_making": "The film is modelled by 6 cubic and periodic cells of 154 atoms, with no surface and no hydrogen of their own. They're fully oxidised (In at +3, Ga at +3, Mg at +2), so no cation dopes them, and they have no carriers. A learned potential cooled each from a melt, at 30 K/ps from 1,900 to 700 K, at no pressure. Its cations began mixed at random, and cells so small can't show whether they would separate. r²SCAN relaxed the cells to zero pressure, though a cube keeps a shear stress, mostly of 1 to 2 GPa, and aged them: it put a vacancy (neutral, and +2) or a proton at each O, or a hydride beside each metal atom, relaxed, undid that and relaxed again, and kept forms that were over 0.04 eV lower with no O–O or metal–metal bond. A wider search can still find lower ones. A sputtered or ALD film isn't made so, and its structure may differ.", "known_errors": "A random sample of defects was repeated, across some tens of amorphous oxides of In or Sn with various other cations. At the same structures, 34 r²SCAN levels differed in VASP by 0.03 eV, and 70 formation energies by 0.05 (root mean squares; 2 and 4% of the gap). From each method's conduction edge, 136 levels lay on average 0.53 eV higher in r²SCAN than in the RPA with G₀W₀'s edge, and 0.38 higher in HSE06 (20 and 14% of G₀W₀'s gap). DD-PBE0's and HISS's differed from the RPA's by 2 and 4% of it (root mean squares), though their gaps are 19 and 23% wider. None of those was a one-electron level, or that of a hydroxyl's own search. The following tests are of the same methods in amorphous In–Ga–Zn oxides, and not in this film. At 34 sites r²SCAN's search was repeated with twice the effort and another seed. Of their 60 forms, 49 kept their energy within 0.05 eV. Seven came out lower, by up to 0.4 eV (about 30% of r²SCAN's gap), and four higher, by up to 0.75. Forms in five compositions were relaxed again in cells eight times as large, in r²SCAN at the lower cutoff and with no new search. Some bare vacancies then gave their electrons to the band, and fell by 0.4 to 1.5 eV (30% of r²SCAN's gap or more), so the small cell can hold forms that a film wouldn't. They were all three neutral ones whose filled level lay within 0.3 eV of the conduction edge, three of 13 from there to 0.7, and seven of nine at +1 within 0.6, but none of 13 deeper forms. With electrons kept at the defect, 39 levels moved by 0.05 eV (root mean square; 4% of that gap), and 81 formation energies by 0.06, but 20 others, in which more than five atoms move over 0.5 Å, by 0.18 (15%). Those tests were made before starts that rearrange the film were added at −1. With about twice the starts, that form's energy then stayed within 0.05 eV at 11 of 16 sites, fell at two, by up to 0.7 eV (about half of r²SCAN's gap), and rose at three, by up to 0.5. In cells eight times as large, 20 forms with two electrons trapped beside one H were relaxed again too. Five of the nine whose filled level lay over r²SCAN's conduction edge or within 0.3 eV of it gave them to the band, but none of 11 deeper ones. With their electrons kept, their levels moved by 0.05 eV (root mean square; 3% of r²SCAN's gap).", "lab_check": "Nothing that this method gives for defects in this film has been checked against measurements. Against six measured amorphous oxides with Sn or Mg, HSE06's gaps were on average 31% too narrow, and HISS's and DD-PBE0's 12 and 15% off (root mean squares). What follows is of the same method in oxides of In, Ga and Zn alone. We found no measured thermodynamic level or formation energy of this defect in an amorphous film, so those and their trends with composition are unchecked. In crystalline ZnO, r²SCAN makes H on an O site a shallow donor, as is observed. Five of hydrogen's harmonic wavenumbers in crystalline ZnO and In₂O₃ were 5.3% from measured ones in r²SCAN (root mean square, with the stretches' anharmonicity taken out), which just misses our bar of 5%. This defect's two were 8% low and 5% high. HSE06's gap of amorphous InGaZnO₄ is 21% under measured ones, and DD-PBE0's and HISS's are 8 to 9% over.", "cell": {"atoms": "In22 Ga22 Mg22 O88", "side_Å": 12.36, "film's_density_g/cm³": 5.2}, "site": "cell 3, site 107 (InGaMg), an O that was chosen at random, apart from its cell's others", "that_O_in_the_perfect_film": {"its_metals_(and_how_many_O_each_has)": "Ga at 1.84 Å (4 O), Mg at 2.06 Å (6 O), In at 2.07 Å (5 O)", "Bader_charge_e": -1.36, "electron's_potential_energy_over_the_mean_at_O_eV": 0.28, "atoms_within_3.5_Å_xyz": "O 0.00 0.00 0.00; Ga -0.60 -1.63 -0.60; Mg 1.75 0.00 1.09; In -1.43 0.56 1.39; O -1.20 -2.22 1.10; O 0.85 -2.53 -1.29; O 2.93 -0.02 -0.53; O -0.10 0.21 2.98; O 1.67 2.29 1.09; O -1.98 -1.63 -1.89; O -3.16 0.31 0.22; O -0.90 2.88 -1.05; O 1.88 -2.26 1.48; Ga 0.97 3.18 -0.45; O 0.36 0.45 -3.33; Ga -0.38 2.06 -2.67"}, "cell's_gap_eV": {"r²SCAN": 1.84, "HSE06": 2.85, "DD-PBE0": 4.04, "HISS": 3.78, "HSE06, relaxed": 2.89}, "calculated_static_permittivity_in_the_correction": 12.0, "charges": [{"charge": "+1", "starting_structures": "28", "hydrogen_is": "H on metal", "hydrogen": [{"nearest_O_Å": 2.793, "its_metals": "In at 1.76 Å (5 O)", "Bader_charge_e": -0.42}], "from_the_chosen_site_Å": 0.49, "film's_change": {"furthest_move": "In by 0.93 Å", "move_over_0.5_Å": "1 In, 2 Ga and 5 O", "bonds_broken": "1 In–O, 1 Ga–O and 1 Mg–O", "bonds_made": "4 In–O and 2 Ga–O"}, "atoms_within_3.5_Å_xyz": "H 0.00 0.00 0.00; In -1.14 -0.05 1.34; Mg 2.16 -0.34 1.27; Ga -0.44 -2.59 -0.64; O -1.14 -2.30 1.10; O -0.45 2.62 -0.97; O 0.32 -0.24 2.97; O -3.02 -0.24 -0.08; O 2.05 1.95 1.19; O 1.67 -2.34 1.27; Ga 0.05 1.83 -2.61; O 3.16 -0.27 -0.47; Ga 1.41 2.89 -0.36; O -1.67 -2.02 -1.94; O 1.23 -2.74 -1.30; O -1.00 2.47 2.02; O -1.73 0.94 -2.80; O 0.78 0.26 -3.36; O 1.90 2.16 -1.99", "H's_wavenumbers_cm⁻¹": [1624, 600, 587], "formation_energy_eV": {"r²SCAN": 3.4, "HSE06": 3.51, "DD-PBE0": 4.05, "HISS": 4.18, "HSE06, relaxed": 3.56}, "of_which_the_images'_correction_in_r²SCAN_eV": 0.12, "to_add_for_a_free_energy_eV": {"note": "Those two gases can't be in equilibrium together. In H₂, water sets a far lower potential for O, which wasn't calculated."}}, {"charge": "0", "starting_structures": "11, of which 10 gave electrons to the conduction band", "hydrogen_is": "H on metal", "hydrogen": [{"nearest_O_Å": 2.276, "its_metals": "Ga at 1.71 Å (4 O), Mg at 1.87 Å (4 O), In at 2.41 Å (6 O)", "Bader_charge_e": -0.6}], "trapped_electrons": {"of_the_highest_filled_level": "In with 5 O has 24% (and gains 0.41 e), Ga with 4 O has 15% (and gains 0.26 e)", "closest_of_those_metals": "In–Ga at 3.32 Å, against 3.58 in the perfect film"}, "from_the_chosen_site_Å": 0.55, "film's_change": {"furthest_move": "O by 2.58 Å", "move_over_0.5_Å": "3 O", "bonds_broken": "2 In–O, 2 Ga–O and 1 Mg–O", "bonds_made": "3 In–O, 2 Ga–O and 1 Mg–O"}, "trapped_electrons'_Kohn–Sham_level_eV": {"r²SCAN": -0.39, "HSE06": -0.88, "DD-PBE0": -1.91, "HISS": -1.4, "HSE06, relaxed": -0.95}, "formation_energy_eV": {"r²SCAN": 6.5, "HSE06": 6.43, "DD-PBE0": 6.54, "HISS": 6.94, "HSE06, relaxed": 6.44}}, {"charge": "−1", "starting_structures": "64, of which 27 gave electrons to the conduction band, 4 trapped their charge elsewhere in the film and 5 went to another place or bonding", "hydrogen_is": "H on metal", "hydrogen": [{"nearest_O_Å": 2.581, "its_metals": "Ga at 1.57 Å (4 O), Mg at 2.41 Å (5 O)", "Bader_charge_e": -0.48}], "trapped_electrons": {"of_the_highest_filled_level": "In with 3 O has 38% (and gains 1.04 e)"}, "from_the_chosen_site_Å": 1.35, "film's_change": {"furthest_move": "O by 0.99 Å", "move_over_0.5_Å": "5 O, 1 In and 1 Ga", "bonds_broken": "2 In–O and 1 Ga–O", "bonds_made": "4 In–O and 1 Ga–O"}, "atoms_within_3.5_Å_xyz": "H 0.00 0.00 0.00; Ga -0.44 -1.35 0.67; Mg -1.21 -0.08 -2.08; O 0.36 1.07 -2.32; O -2.07 -1.43 -0.81; O 0.44 -2.74 -0.14; O 1.15 -1.51 2.19; In -1.28 1.16 2.37; In 2.39 1.07 -1.39; Ga -0.34 2.61 -1.43; O 2.95 0.42 0.73; Mg 1.90 0.42 2.42; O -2.07 1.69 -1.59; O 2.47 -1.04 -1.58; O -1.51 -1.64 2.18; O 1.47 2.81 -0.76; Ga 3.25 -1.25 0.05", "H's_wavenumbers_cm⁻¹": [1857, 733, 631], "trapped_electrons'_Kohn–Sham_level_eV": {"r²SCAN": -0.29, "HSE06": -0.81, "DD-PBE0": -1.8, "HISS": -1.24, "HSE06, relaxed": -0.96}, "formation_energy_eV": {"r²SCAN": 4.42, "HSE06": 4.06, "DD-PBE0": 3.66, "HISS": 4.14, "HSE06, relaxed": 3.99}, "of_which_the_images'_correction_in_r²SCAN_eV": 0.12, "to_add_for_a_free_energy_eV": {"note": "Those two gases can't be in equilibrium together. In H₂, water sets a far lower potential for O, which wasn't calculated."}}], "level_(+1/−1)_from_the_conduction_edge_eV": {"r²SCAN": 0.51, "HSE06": 0.27, "DD-PBE0": -0.2, "HISS": -0.02, "HSE06, relaxed": 0.22}, "stable_charge_at_the_conduction_edge,_before_any_hop": {"r²SCAN": "+1", "HSE06": "+1", "DD-PBE0": "−1", "HISS": "−1", "HSE06, relaxed": "+1"}, "those_methods_agree_on_it": false, "formation_energy_of_this_site's_vacancy_with_no_H,_before_any_settling_elsewhere,_by_charge_eV": {"+2": {"r²SCAN": 3.94, "HSE06": 4.18, "DD-PBE0": 5.21, "HISS": 5.18, "HSE06, relaxed": 4.28}, "0": {"r²SCAN": 3.52, "HSE06": 3.32, "DD-PBE0": 3.41, "HISS": 3.75, "HSE06, relaxed": 3.32}}, "energy_of_filling_it_from_H₂,_for_each_H,_with_electrons_at_the_conduction_edge_eV": {"from charge 0 to +1": {"r²SCAN": -0.12, "HSE06": 0.2, "DD-PBE0": 0.65, "HISS": 0.43, "HSE06, relaxed": 0.24}, "from charge +2 to +1": {"r²SCAN": -0.54, "HSE06": -0.67, "DD-PBE0": -1.16, "HISS": -1.01, "HSE06, relaxed": -0.72}}, "notes": ["At charge +1, the film doesn't go back once the defect is undone, but in r²SCAN stays 0.10 eV over where it began.", "At charge 0, in r²SCAN, the highest filled level lies over the conduction edge or within 0.6 eV of it, so in a larger cell the band may take its electrons.", "At charge 0, the program warns of unconfirmed_state in HSE06, DD-PBE0, HISS and relaxed HSE06.", "At charge 0, the form given is a separate and much higher structure, and not the lowest charge's form with one electron fewer, so no level is taken from it.", "At charge −1, in r²SCAN, the highest filled level lies over the conduction edge or within 0.3 eV of it, so in a larger cell the band may take its electrons.", "At charge −1, the film doesn't go back once the defect is undone, but in r²SCAN stays 0.07 eV over where it began."], "note_on_the_runs": "A run of rough relaxations has up to four, with the time of all and the steps of the longest.", "run_times": ["rough r²SCAN relaxations of a search, in our DFT code, 58 runs (154 atoms): 71 to 1,674 s each on 4 vCPUs (AMD EPYC, AMD EPYC 9755, Intel Xeon).", "relaxations with a learned potential, and not DFT, 2 runs (154 atoms): 8 to 9 s each on one shared H100.", "r²SCAN relaxation and single point, in our DFT code, 6 runs (154 atoms): 147 to 627 s each on 8 vCPUs (AMD EPYC, Intel Xeon).", "single points in HSE06, DD-PBE0, HISS, with the search for lower states, in our DFT code, 4 runs (154 atoms): 36 to 170 s each on one H100.", "HSE06 relaxation and single point, in our DFT code, 4 runs (154 atoms): 23 to 77 s each on one H100.", "r²SCAN force constants by finite differences, in our DFT code, 3 runs (154 atoms): 125 to 224 s each on 8 vCPUs (AMD EPYC, Intel Xeon).", "the molecule O₂ in each method, in our DFT code (2 atoms): 476 s on 8 vCPUs (Intel Xeon).", "the molecule H₂ in each method, in our DFT code (2 atoms): 104 s on 8 vCPUs (AMD EPYC).", "single points in r²SCAN, HSE06, DD-PBE0, HISS, with the search for lower states, in our DFT code (154 atoms): 2,891 s on 32 vCPUs (Intel Xeon).", "single points in HSE06, with the search for lower states, in our DFT code (154 atoms): 749 s on 32 vCPUs (AMD EPYC)."]}